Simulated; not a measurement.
{"formula": "Mo4CrSi3", "space_group": "I4/mcm", "property": "surface energy and work function", "of": {"face": "(1 0 1)", "termination": "Mo, with Si at 0.36 Å beneath it as cut"}, "method": {"name": "r²SCAN on a slab", "program": "dft", "known_error": "In our r²SCAN tests on four faces of Fe and Ni, work functions were 0.25 to 1.0 eV too low, and Fe's mean surface energy matched measurement; other magnets' are untested."}, "notes": ["The slab was started in the crystal's magnetic order, and no other was tried at the face.", "The surface stress is rough: in our test on one face of a metal, it went from 0.8 to 1.9 N/m with the mesh and the thickness.", "The moments are sizes, for each element's outermost atoms, however deep those lie. Each is within a sphere whose radius is about 0.4 of its atom's shortest bond, so a change in that bond at the face changes the value by that alone.", "The cut breaks 27.2 Mo–Si (2.55 to 2.75 Å), 19.4 Mo–Mo (2.84 to 3.25 Å), 7.8 Mo–Cr (2.99 Å), 3.9 Cr–Si (2.50 Å), 1.9 Cr–Cr (2.40 Å) and 1.9 Si–Si (2.40 Å) bonds per nm², for the two new faces together.", "The slab is bare and stoichiometric. A learned potential (PET-OMat) chose its cut and starting positions, from which r²SCAN relaxed it. A reconstruction may have been missed, and no other thickness was tried.", "The remaining notes are on the crystal's structure and ground state.", "r²SCAN can give a metal moments that are too large, or that the real one lacks, and can choose the wrong order."], "values": {"surface_energy_J_per_m2": 2.42, "work_function_eV": 4.43, "tensile_surface_stress_averaged_over_directions_N_per_m": 1.4, "outer_atoms_move_out_from_slab_middle_A": {"Mo": -0.29}, "moment_within_spheres_of_topmost_atoms_μB": {"Cr": 3.09}, "their_moment_within_spheres_in_the_crystal_μB": {"Cr": 2.17}}, "structure": {"cell": {"a": 9.6, "c": 4.805}, "sites": [["Mo", "16k", 0.0792, 0.2259, 0], ["Cr", "4b", 0, 0.5, 0.25], ["Si", "4a", 0, 0, 0.25], ["Si", "8h", 0.1617, 0.6617, 0]], "relaxed_in": "r²SCAN", "starting_structure": "a guess, made by putting other elements into another crystal's structure, and relaxing or resizing it with learned potentials", "slab": {"atoms": 96, "thickness_A": 12.9, "surface_cell": {"a": 7.2, "b": 14.4, "gamma": 83.6}}}, "ground_state": {"method": "r²SCAN", "program": "dft", "energy_above_hull_meV_per_atom": 0, "magnetic_order": "antiferromagnetic"}, "run_times": {"this_property": ["The learned potential PET-OMat, first guess at the structure, which DFT may not use (32 atoms): 13 s on 4 vCPUs (AMD EPYC).", "The learned potential PET-OMat, screening and relaxations of candidate slabs, 4 runs: from 50 s (at most 96 atoms, 1 face) to 2.7 min (at most 96 atoms, 5 faces) on 16 vCPUs (AMD EPYC), summing to 5.7 min.", "r²SCAN relaxation in a fixed cell, 4 runs (spin-polarised, cell with vacuum): from 80 s (32 atoms, 64 k-points, 5 steps) to 6.0 min (96 atoms, 16 k-points, 5 steps) on 16 vCPUs, summing to 14 min.", "r²SCAN single point, 8 runs (spin-polarised): from 2.2 min (32 atoms, 720 k-points) to 6.6 min (96 atoms, 36 k-points, cell with vacuum) on 16 vCPUs, summing to 29 min.", "Together these used 13 vCPU-hours.", "These runs were for 4 cuts of its faces together."]}}